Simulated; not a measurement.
{"formula": "Nb3AlB8", "space_group": "P6/mmm", "property": "Bader charges", "method": {"name": "r²SCAN, with Bader's analysis of the density", "program": "our DFT code", "known_error": "In our tests on over 100 crystals, our DFT code's and VASP's mean charges of an element differed by 0.01 e in the median, and by about 0.3 e at most, in perchlorates, where our DFT code's match a calculation with all the electrons."}, "notes": ["Sites are numbered by element in the order of the structure's list, and are given only where an element's atoms differ by 0.05 e or more.", "A Bader charge is not an oxidation state: in a salt it's usually smaller, and in an alloy it also counts how the atoms share the space.", "Our own script averages the atoms' charges, and gives any maximum of the density on a bond between two like atoms of a non-metal or metalloid to those atoms.", "Electrons between the atoms, as in an electride, count as an atom's unless the density has a maximum there."], "structure": {"cell": {"a": 3.05, "c": 13.531}, "sites": [["Nb", "1a", 0, 0, 0], ["Nb", "2e", 0, 0, 0.2464], ["Al", "1b", 0, 0, 0.5], ["B", "4h", "1/3", "2/3", 0.1247], ["B", "4h", "1/3", "2/3", 0.3806]], "relaxed_in": "r²SCAN", "starting_structure": "a calculated one, made by putting other elements into a structure from the Materials Project or the Crystallography Open Database and relaxing it with the learned potential PET-OMat"}, "values": {"mean_charges_e": {"Nb": 1.38, "Al": 2.34, "B": -0.81}, "charges_of_unlike_sites_e": {"B1": -0.71, "B2": -0.91}, "mean_basin_volumes_Å3": {"Nb": 11.6, "Al": 4.3, "B": 8.8}}, "ground_state": {"method": "r²SCAN", "program": "our DFT code", "energy_above_hull_meV_per_atom": 43, "magnetic_order": "none"}, "run_times": {"this_property": ["Our DFT code, r²SCAN single point with Bader charges (12 atoms, 1,024 k-points): 21 s on 4 vCPUs (AMD EPYC)."]}}